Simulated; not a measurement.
{"film": "amorphous In–Ga–Zn oxide (In:Ga:Zn = 1:2:1)", "defect": "an oxygen vacancy", "method": "Plane-wave PAW DFT in VASP 6.6.1, with the potentials In_d, Ga_d_GW, Zn, O and H, at 450 eV, in a periodic amorphous cell of about 72 metal atoms, made self-consistent at the one k-point (¼, ¼, ¼). Each run begins with a rough one in PBEsol, which in a charged cell gives a BRMIX warning, as it starts from neutral atoms. Every run is a single point at a structure that r²SCAN relaxed in our DFT code, in a cell that a learned potential had quenched. A defect's structure is a minimum from a search about one site. It needn't be the lowest there, nor its charge the stable one. The cell has one defect for about 100 O, and a uniform background cancels any charge. Its O are matched to the perfect film's by the least movement, which also names any vacant site, and a distance from the defect is from the nearest of that site and its H. The O K edge is the absorption of X-rays by one O's 1s electron, in the dipole approximation, as the mean of three polarisations. The cell is made self-consistent, without spin, with a whole 1s electron or half of one taken from that O and from the cell, in the meta-GGA r²SCAN or LAK. With that density held, the empty levels are found at four special k-points. A line's energy is its level, plus the cost in total energy of the whole hole in the same functional, plus one constant for each method, which puts crystalline ZnO's highest peak at 537.6 eV, the median of seven published spectra, which span 1.1 eV. Lines are Gaussians, 1 eV wide at half height, and there are no vibrations or excitations of a second electron. Everything is for 528 to 548 eV. The edge is where the cross-section first reaches 0.25 Mb, the mean energy is weighted by it, and a peak is a maximum that stands out by 3% of the highest. An initial-state shift is the depth of r²SCAN's 1s level with no hole, less the mean in the perfect cell. For that, the levels of the half of the atoms that lie furthest from the defect are aligned with the perfect cell's. The O is the hydroxyl's, or at a vacancy the one within 4 Å whose level the vacancy changes most, up or down. It's compared with the O at the same site of the perfect film. A film's spectrum would be the mean over all its O. The initial-state shifts aren't corrected for the charged defect's periodic images or background. In, Ga and Zn count as bonded to O within 2.65, 2.35 and 2.5 Å, and to H within 2.45, 2.2 and 2.25, and H to O within 1.3.", "film's_making": "The film is modelled by 8 cubic, periodic and stoichiometric cells of 171 atoms, with no surface and no hydrogen of their own. A learned potential cooled each from a melt, at 10 K/ps from 1,900 to 700 K, at no pressure. r²SCAN relaxed the cells to zero pressure, though a cube keeps a shear stress of about 1 GPa, and aged them: it put a vacancy (neutral, and +2) or a proton at each O, or a hydride beside each metal atom, relaxed, undid that and relaxed again, and kept any form that was over 0.04 eV lower with no O–O or metal–metal bond. A wider search can still find lower ones. A sputtered or ALD film isn't made so, and its structure may differ.", "known_errors": "At three sites in r²SCAN with a whole hole, a 3×3×3 mesh in place of the four k-points changed the cross-section by 1% on average, and moved the edge and peaks by at most 0.1 eV, though a faint peak can come or go. No larger cell was tried, and no second code has repeated a spectrum.", "lab_check": "Six measured peaks of crystalline β-Ga₂O₃, In₂O₃ and Mg(OH)₂ were compared with our nearest ones. On the scale that we had fixed beforehand, from the highest peaks of ZnO and MgO, r²SCAN's with a whole hole were 1.0 eV off on average, or 30% of the peaks' spacing, which misses our bar of 15%. That matched different peaks of MgO, so after seeing the spectra we set the scale here on ZnO alone. On it the miss is 0.5 eV (15%) with a whole hole in either functional, which is no fresh test. Half a hole does as well on the oxides, but gives no separate first peak in the hydroxide. The heights weren't checked, and we found no measured spectrum of a film like these or of a defect.", "series": "O K edges: oxygen vacancies in amorphous In–Ga–Zn oxide (In:Ga:Zn = 1:2:1)", "cell": {"name": "cell 2, site 124, from a later search", "atoms_with_no_defect": "In18 Ga36 Zn18 O99", "side_Å": 12.88, "film's_density_g/cm³": 5.66}, "charge": "+2", "metals_about_the_vacant_site_in_the_perfect_film": "In2GaZn", "atoms_within_4_Å_of_the_defect_or_described_below,_by_their_numbers_in_this_cell,_xyz_in_Å": "the vacant site: 0.00 0.00 0.00; O 141: 0.63 -0.60 1.92; Ga 36: -0.60 -1.72 1.09; In 9: 0.53 1.42 1.67; O 75: -0.93 2.24 0.46; O 134: -2.18 -1.00 0.65; Zn 60: -2.49 0.84 0.30; O 104: 0.42 -2.62 -0.10; O 118: 0.60 -1.05 -2.73; O 77: 2.46 1.55 0.93; O 137: -2.19 -0.52 -2.11; In 5: 1.99 -1.88 -1.50; O 105: 2.19 1.23 -2.03; O 129: -0.56 1.98 -2.55; Zn 70: 2.48 -1.21 1.78; Ga 32: -0.45 3.10 -1.13; Ga 31: 0.60 0.74 -3.33; O 152: 3.27 -1.47 0.00; Ga 19: 2.62 2.41 -0.71; O 103: -3.07 1.83 -1.26; Ga 42: -1.18 -1.55 -3.29; O 92: -2.77 1.51 2.20; O 149: -0.96 -2.70 2.64; Ga 25: -2.32 1.19 -2.93", "O": "atom 75", "is": "the most changed O within 4 Å", "neighbours_(and_how_many_O_each_metal_has)": "Ga at 1.88 Å (4 O), In at 2.07 Å (4 O), Zn at 2.09 Å (4 O), Ga at 2.11 Å (5 O)", "from_the_defect_Å": 2.47, "in_the_perfect_film": "Ga at 1.85 Å (4 O), Ga at 1.96 Å (5 O), Zn at 2.08 Å (5 O), In at 2.19 Å (5 O)", "moved_from_there_Å": 0.24, "initial-state_shift_in_r²SCAN_eV": 0.85, "of_which_the_change_from_the_perfect_film_eV": 0.63, "absorption_in_the_perfect_film": {"cross-section_in_Mb_at_every_0.5_eV_from_528_eV": {"r²SCAN, whole hole": "0.00 0.00 0.00 0.00 0.00 0.00 0.00 0.02 0.07 0.19 0.40 0.67 0.83 0.94 1.08 1.07 0.95 0.80 0.75 0.82 0.78 0.68 0.62 0.59 0.61 0.69 0.72 0.68 0.66 0.63 0.53 0.44 0.38 0.36 0.37 0.34 0.30 0.28 0.30 0.33 0.33", "r²SCAN, half a hole": "0.00 0.00 0.00 0.00 0.00 0.00 0.02 0.05 0.12 0.23 0.37 0.53 0.67 0.85 1.01 1.06 0.99 0.89 0.96 0.99 0.91 0.82 0.76 0.71 0.77 0.87 0.87 0.87 0.90 0.82 0.66 0.57 0.51 0.49 0.45 0.40 0.35 0.34 0.37 0.38 0.37", "LAK, whole hole": "0.00 0.00 0.00 0.00 0.00 0.00 0.01 0.03 0.09 0.21 0.42 0.64 0.78 0.92 1.09 1.08 0.92 0.74 0.73 0.78 0.72 0.64 0.60 0.57 0.58 0.64 0.69 0.66 0.63 0.60 0.51 0.42 0.38 0.37 0.37 0.33 0.30 0.28 0.30 0.32 0.32"}, "peaks_in_eV_(and_Mb)": {"r²SCAN, whole hole": "535.2 (1.10), 537.6 (0.83), 540.9 (0.72)", "r²SCAN, half a hole": "535.5 (1.06), 537.3 (0.99), 541.9 (0.90)", "LAK, whole hole": "535.2 (1.11), 537.4 (0.78), 541.1 (0.69)"}, "edge_eV": {"r²SCAN, whole hole": 532.66, "r²SCAN, half a hole": 532.59, "LAK, whole hole": 532.6}, "mean_energy_eV": {"r²SCAN, whole hole": 538.97, "r²SCAN, half a hole": 539.36, "LAK, whole hole": 538.96}}, "absorption_with_the_defect": {"cross-section_in_Mb_at_every_0.5_eV_from_528_eV": {"r²SCAN, whole hole": "0.00 0.00 0.00 0.00 0.00 0.00 0.02 0.12 0.24 0.30 0.39 0.56 0.82 1.04 1.15 1.20 1.04 0.87 0.85 0.86 0.81 0.71 0.57 0.48 0.51 0.54 0.54 0.51 0.48 0.49 0.42 0.35 0.30 0.29 0.33 0.36 0.35 0.33 0.34 0.36 0.35", "r²SCAN, half a hole": "0.00 0.00 0.00 0.00 0.00 0.01 0.04 0.12 0.24 0.35 0.42 0.52 0.66 0.85 1.10 1.20 1.08 1.03 1.10 1.14 1.10 0.94 0.73 0.65 0.65 0.69 0.70 0.66 0.67 0.62 0.52 0.42 0.36 0.38 0.42 0.41 0.37 0.37 0.40 0.41 0.38", "LAK, whole hole": "0.00 0.00 0.00 0.00 0.00 0.00 0.04 0.16 0.25 0.30 0.39 0.57 0.81 1.01 1.14 1.19 1.03 0.86 0.80 0.81 0.75 0.63 0.51 0.45 0.49 0.51 0.52 0.50 0.48 0.48 0.41 0.34 0.30 0.29 0.33 0.36 0.34 0.32 0.34 0.36 0.34"}, "peaks_in_eV_(and_Mb)": {"r²SCAN, whole hole": "535.4 (1.21), 540.9 (0.54), 545.6 (0.37)", "r²SCAN, half a hole": "535.4 (1.20), 537.5 (1.14), 540.8 (0.71), 545.1 (0.42)", "LAK, whole hole": "535.4 (1.19), 541.0 (0.52), 545.5 (0.36)"}, "edge_eV": {"r²SCAN, whole hole": 532.09, "r²SCAN, half a hole": 532.02, "LAK, whole hole": 532.02}, "mean_energy_eV": {"r²SCAN, whole hole": 538.63, "r²SCAN, half a hole": 538.94, "LAK, whole hole": 538.59}}, "change_from_the_perfect_film_eV": {"edge": {"r²SCAN, whole hole": -0.58, "r²SCAN, half a hole": -0.57, "LAK, whole hole": -0.58}, "mean energy": {"r²SCAN, whole hole": -0.34, "r²SCAN, half a hole": -0.42, "LAK, whole hole": -0.37}}, "run_times": ["r²SCAN ground state, with core levels and field gradients, in VASP, 2 runs (170 to 171 atoms): 745 to 1,120 s each on 16 vCPUs (AMD EPYC, Intel Xeon).", "r²SCAN single point with a core hole, and its absorption at that density, in VASP, 2 runs (170 to 171 atoms): 2,212 to 2,419 s each on 16 vCPUs (AMD EPYC, Intel Xeon).", "r²SCAN single point with half a core hole, and its absorption at that density, in VASP, 2 runs (170 to 171 atoms): 1,550 to 2,066 s each on 16 vCPUs (AMD EPYC, Intel Xeon).", "LAK single point with a core hole, and its absorption at that density, in VASP, 2 runs (170 to 171 atoms): 2,996 to 3,469 s each on 16 vCPUs (AMD EPYC, Intel Xeon).", "LAK ground state, with core levels and field gradients, in VASP, 2 runs (170 to 171 atoms): 517 to 783 s each on 16 vCPUs (AMD EPYC, Intel Xeon)."]}